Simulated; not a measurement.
{"series": "The ions of MoHFₙ, in the gas", "what_changes": "the number of F ligands, n", "about": "These values are gathered from the members' own records, and the series may have further members that aren't given here. A pair of members is compared in the methods that have both. The methods disagree on it if two put it in opposite orders, each by more than any stated margin, and it's otherwise too close to tell if one is within that margin. Signs are counted likewise. A percentage is null where the mean size is within the margin. Agreement between methods doesn't show that they're right.", "quantities": [{"quantity": "the vertical ionisation energy, in eV", "methods_and_checks": ["Single points in PySCF, in a triple-zeta basis with diffuse functions (quadruple zeta for CCSD(T)), on ωB97X-D3(BJ) structures, with a shared spin–orbit shift and, unless the value is vertical, zero-point energy. A member may never have been made. The check that follows covers only the members that are marked as within it. On 24 measured vertical ionisation energies of transition metals' compounds (d⁰ and d¹⁰ halides and oxides, metallocenes and two carbonyls), ωB97M-V is off by a mean of 0.22 eV (2.3%), which passes the limit of 5% that was set beforehand, as do its trends."], "members": [{"member": "MoH", "ωB97M-V": 7.49, "PBE0-D3(BJ)": 7.72, "r²SCAN-D4": 7.92, "B2GP-PLYP-D3(BJ)": 7.57, "CCSD(T)": 7.65}, {"member": "MoHF", "ωB97M-V": 8.53, "PBE0-D3(BJ)": 8.67, "r²SCAN-D4": 8.78, "B2GP-PLYP-D3(BJ)": 8.6, "CCSD(T)": 8.66}, {"member": "MoHF2", "ωB97M-V": 9.39, "PBE0-D3(BJ)": 9.42, "r²SCAN-D4": 9.2, "B2GP-PLYP-D3(BJ)": 9.34, "CCSD(T)": 9.35}, {"member": "MoHF3", "ωB97M-V": 9.94, "PBE0-D3(BJ)": 9.93, "r²SCAN-D4": 9.64, "B2GP-PLYP-D3(BJ)": 9.83, "CCSD(T)": 9.88}, {"member": "MoHF4", "note": "CCSD(T) is unsure, since its triples move it by 0.65 eV for this value.", "ωB97M-V": 10.42, "PBE0-D3(BJ)": 10.31, "r²SCAN-D4": 9.87, "B2GP-PLYP-D3(BJ)": 10.12, "CCSD(T)": 10.21}, {"member": "MoHF5", "ωB97M-V": 12.99, "PBE0-D3(BJ)": 12.71, "r²SCAN-D4": 12.33, "B2GP-PLYP-D3(BJ)": 12.67, "CCSD(T)": 12.91}], "agreement": {"margin": 0.05, "all methods": {"on_each_member's_sign": {"agree": 6, "disagree": 0}, "on_each_pair's_order": {"agree": 15, "disagree": 0}}, "PBE0-D3(BJ) against ωB97M-V": {"on_each_member's_sign": {"agree": 6, "disagree": 0}, "on_each_pair's_order": {"agree": 15, "disagree": 0}, "mean_difference": 0.0, "mean_absolute_difference_as_percent_of_the_mean_size": 1.4, "mean_absolute_difference_in_changes_between_members_as_percent_of_their_mean_size": 9.9}, "r²SCAN-D4 against ωB97M-V": {"on_each_member's_sign": {"agree": 6, "disagree": 0}, "on_each_pair's_order": {"agree": 15, "disagree": 0}, "mean_difference": -0.17, "mean_absolute_difference_as_percent_of_the_mean_size": 4.1, "mean_absolute_difference_in_changes_between_members_as_percent_of_their_mean_size": 23.6}, "B2GP-PLYP-D3(BJ) against ωB97M-V": {"on_each_member's_sign": {"agree": 6, "disagree": 0}, "on_each_pair's_order": {"agree": 15, "disagree": 0}, "mean_difference": -0.105, "mean_absolute_difference_as_percent_of_the_mean_size": 1.6, "mean_absolute_difference_in_changes_between_members_as_percent_of_their_mean_size": 9.4}, "CCSD(T) against ωB97M-V": {"on_each_member's_sign": {"agree": 6, "disagree": 0}, "on_each_pair's_order": {"agree": 15, "disagree": 0}, "mean_difference": -0.0167, "mean_absolute_difference_as_percent_of_the_mean_size": 1.2, "mean_absolute_difference_in_changes_between_members_as_percent_of_their_mean_size": 7.4}}}, {"quantity": "the adiabatic ionisation energy, in eV", "methods_and_checks": ["Single points in PySCF, in a triple-zeta basis with diffuse functions (quadruple zeta for CCSD(T)), on ωB97X-D3(BJ) structures, with a shared spin–orbit shift and, unless the value is vertical, zero-point energy. A member may never have been made. Each ion has the lowest form that any start reached. Other isomers weren't searched for, and may lie lower. The check that follows covers only the members that are marked as within it. On 23 measured adiabatic ionisation energies of transition metals' compounds (small oxides, carbonyls, Cp compounds and three monofluorides), ωB97M-V is off by a mean of 0.22 eV (2.9%), which passes the limit of 5% that was set beforehand, as do its trends."], "members": [{"member": "MoH", "ωB97M-V": 7.48, "PBE0-D3(BJ)": 7.71, "r²SCAN-D4": 7.92, "B2GP-PLYP-D3(BJ)": 7.56, "CCSD(T)": 7.65}, {"member": "MoHF", "ωB97M-V": 8.45, "PBE0-D3(BJ)": 8.57, "r²SCAN-D4": 8.7, "B2GP-PLYP-D3(BJ)": 8.52, "CCSD(T)": 8.59}, {"member": "MoHF2", "ωB97M-V": 9.03, "PBE0-D3(BJ)": 9.04, "r²SCAN-D4": 8.9, "B2GP-PLYP-D3(BJ)": 8.98, "CCSD(T)": 9.0}, {"member": "MoHF3", "ωB97M-V": 9.56, "PBE0-D3(BJ)": 9.53, "r²SCAN-D4": 9.34, "B2GP-PLYP-D3(BJ)": 9.5, "CCSD(T)": 9.54}, {"member": "MoHF4", "note": "MoHF4⁺ has 1 stretched or broken Mo–H bond (2.77 Å) and 1 new F–H contact at a bonding distance (0.94 Å). So this value isn't comparable with an intact ion's. In ωB97M-V, MoHF4⁺ is a mixture of spins (⟨S²⟩ is 0.98, against 0.00 for a pure singlet), and no energy is corrected for that. The run of MoHF4⁺ with spin–orbit coupling didn't converge in its own spin, so its values lack that shift.", "ωB97M-V": 9.24, "PBE0-D3(BJ)": 9.31, "r²SCAN-D4": 9.58, "B2GP-PLYP-D3(BJ)": 9.36, "CCSD(T)": 9.36}, {"member": "MoHF5", "note": "MoHF5⁺ has 1 stretched or broken Mo–H bond (2.97 Å) and 1 new F–H contact at a bonding distance (0.94 Å). So this value isn't comparable with an intact ion's.", "ωB97M-V": 7.88, "PBE0-D3(BJ)": 7.97, "r²SCAN-D4": 8.29, "B2GP-PLYP-D3(BJ)": 7.96, "CCSD(T)": 7.97}], "agreement": {"margin": 0.05, "all methods": {"on_each_member's_sign": {"agree": 6, "disagree": 0}, "on_each_pair's_order": {"agree": 14, "disagree": 1}}, "PBE0-D3(BJ) against ωB97M-V": {"on_each_member's_sign": {"agree": 6, "disagree": 0}, "on_each_pair's_order": {"agree": 15, "disagree": 0}, "mean_difference": 0.0817, "mean_absolute_difference_as_percent_of_the_mean_size": 1.1, "mean_absolute_difference_in_changes_between_members_as_percent_of_their_mean_size": 11.0}, "r²SCAN-D4 against ωB97M-V": {"on_each_member's_sign": {"agree": 6, "disagree": 0}, "on_each_pair's_order": {"agree": 14, "disagree": 1}, "mean_difference": 0.182, "mean_absolute_difference_as_percent_of_the_mean_size": 3.5, "mean_absolute_difference_in_changes_between_members_as_percent_of_their_mean_size": 33.3}, "B2GP-PLYP-D3(BJ) against ωB97M-V": {"on_each_member's_sign": {"agree": 6, "disagree": 0}, "on_each_pair's_order": {"agree": 15, "disagree": 0}, "mean_difference": 0.04, "mean_absolute_difference_as_percent_of_the_mean_size": 0.9, "mean_absolute_difference_in_changes_between_members_as_percent_of_their_mean_size": 8.6}, "CCSD(T) against ωB97M-V": {"on_each_member's_sign": {"agree": 6, "disagree": 0}, "on_each_pair's_order": {"agree": 15, "disagree": 0}, "mean_difference": 0.0783, "mean_absolute_difference_as_percent_of_the_mean_size": 1.1, "mean_absolute_difference_in_changes_between_members_as_percent_of_their_mean_size": 10.0}}}, {"quantity": "the adiabatic electron affinity, in eV", "methods_and_checks": ["Single points in PySCF, in a triple-zeta basis with diffuse functions (quadruple zeta for CCSD(T)), on ωB97X-D3(BJ) structures, with a shared spin–orbit shift and, unless the value is vertical, zero-point energy. A member may never have been made. Each ion has the lowest form that any start reached. Other isomers weren't searched for, and may lie lower. The check that follows covers only the members that are marked as within it. On 36 measured adiabatic electron affinities of transition metals' compounds (mostly oxides and carbonyls, with only two halides), ωB97M-V is off by a mean of 0.20 eV (9.8%), which passes the limit of 12% that was set beforehand, as do its trends."], "members": [{"member": "MoH", "note": "The methods disagree on the spin of MoH⁻: the septet is lower in PBE0-D3(BJ) and r²SCAN-D4, by up to 0.05 eV. The relaxed MoH⁻ is taken as the quintet in every method. In the reference determinant of CCSD(T), MoH⁻ is a mixture of spins (⟨S²⟩ is 6.57, against 6.00 for a pure quintet), which makes CCSD(T) and B2GP-PLYP-D3(BJ) less sure.", "ωB97M-V": 0.53, "PBE0-D3(BJ)": 0.35, "r²SCAN-D4": 0.36, "B2GP-PLYP-D3(BJ)": 0.41, "CCSD(T)": 0.57}, {"member": "MoHF", "ωB97M-V": 1.21, "PBE0-D3(BJ)": 1.26, "r²SCAN-D4": 1.23, "B2GP-PLYP-D3(BJ)": 1.22, "CCSD(T)": 1.34}, {"member": "MoHF2", "ωB97M-V": 1.33, "PBE0-D3(BJ)": 1.33, "r²SCAN-D4": 1.3, "B2GP-PLYP-D3(BJ)": 1.33, "CCSD(T)": 1.4}, {"member": "MoHF3", "ωB97M-V": 1.49, "PBE0-D3(BJ)": 1.4, "r²SCAN-D4": 1.31, "B2GP-PLYP-D3(BJ)": 1.43, "CCSD(T)": 1.51}, {"member": "MoHF4", "ωB97M-V": 3.21, "PBE0-D3(BJ)": 3.07, "r²SCAN-D4": 2.88, "B2GP-PLYP-D3(BJ)": 3.14, "CCSD(T)": 3.23}, {"member": "MoHF5", "ωB97M-V": 3.83, "PBE0-D3(BJ)": 3.62, "r²SCAN-D4": 3.33, "B2GP-PLYP-D3(BJ)": 3.69, "CCSD(T)": 3.78}], "agreement": {"margin": 0.05, "all methods": {"on_each_member's_sign": {"agree": 6, "disagree": 0}, "on_each_pair's_order": {"agree": 14, "disagree": 0, "too_close_to_tell": 1}}, "PBE0-D3(BJ) against ωB97M-V": {"on_each_member's_sign": {"agree": 6, "disagree": 0}, "on_each_pair's_order": {"agree": 15, "disagree": 0}, "mean_difference": -0.095, "mean_absolute_difference_as_percent_of_the_mean_size": 5.8, "mean_absolute_difference_in_changes_between_members_as_percent_of_their_mean_size": 8.3}, "r²SCAN-D4 against ωB97M-V": {"on_each_member's_sign": {"agree": 6, "disagree": 0}, "on_each_pair's_order": {"agree": 14, "disagree": 0, "too_close_to_tell": 1}, "mean_difference": -0.198, "mean_absolute_difference_as_percent_of_the_mean_size": 10.6, "mean_absolute_difference_in_changes_between_members_as_percent_of_their_mean_size": 15.5}, "B2GP-PLYP-D3(BJ) against ωB97M-V": {"on_each_member's_sign": {"agree": 6, "disagree": 0}, "on_each_pair's_order": {"agree": 15, "disagree": 0}, "mean_difference": -0.0633, "mean_absolute_difference_as_percent_of_the_mean_size": 3.4, "mean_absolute_difference_in_changes_between_members_as_percent_of_their_mean_size": 4.9}, "CCSD(T) against ωB97M-V": {"on_each_member's_sign": {"agree": 6, "disagree": 0}, "on_each_pair's_order": {"agree": 15, "disagree": 0}, "mean_difference": 0.0383, "mean_absolute_difference_as_percent_of_the_mean_size": 2.8, "mean_absolute_difference_in_changes_between_members_as_percent_of_their_mean_size": 4.7}}}, {"quantity": "the peak of the total cross section for ionisation by electrons, in Å²", "methods_and_checks": ["The binary-encounter-Bethe (BEB) model, on PySCF's Hartree–Fock orbitals with its threshold moved to DFT's ionisation energy, or on G₀W₀'s levels from ωB97X-D3(BJ). Both have core potentials beyond Ne. On 1 measured peak cross section of a transition metal's compound, BEB on Hartree–Fock's levels is off by 0.30 Å² (2.0%), but that is too few to judge."], "members": [{"member": "MoH", "BEB on Hartree–Fock's levels": 6.71, "BEB on G₀W₀'s levels": 7.72}, {"member": "MoHF", "BEB on Hartree–Fock's levels": 6.39, "BEB on G₀W₀'s levels": 7.59}, {"member": "MoHF2", "BEB on Hartree–Fock's levels": 6.55, "BEB on G₀W₀'s levels": 7.86}, {"member": "MoHF3", "BEB on Hartree–Fock's levels": 7.23, "BEB on G₀W₀'s levels": 8.6}, {"member": "MoHF4", "BEB on Hartree–Fock's levels": 7.58, "BEB on G₀W₀'s levels": 9.38}, {"member": "MoHF5", "BEB on Hartree–Fock's levels": 8.29, "BEB on G₀W₀'s levels": 10.4}], "agreement": {"BEB on G₀W₀'s levels against BEB on Hartree–Fock's levels": {"on_each_member's_sign": {"agree": 6, "disagree": 0}, "on_each_pair's_order": {"agree": 14, "disagree": 1}, "mean_difference": 1.47, "mean_absolute_difference_as_percent_of_the_mean_size": 20.6, "mean_absolute_difference_in_changes_between_members_as_percent_of_their_mean_size": 56.1}}}, {"quantity": "the mean static electronic polarisability, in Å³", "methods_and_checks": ["ωB97M-V without its VV10 term, in PySCF, with all electrons in x2c-TZVPPall and diffuse functions. The polarisability is the electronic part alone, from the dipole in small static fields. The check that follows covers only the members that are marked as within it. On 16 measured polarisabilities (of hydrides, halides, three metallocenes and OsO4), ωB97M-V is off by a mean of 0.31 Å³ (3.6%), which passes the limit of 6% that was set beforehand, as do its trends."], "members": [{"member": "MoH", "ωB97M-V": 10.1}, {"member": "MoHF", "ωB97M-V": 7.44}, {"member": "MoHF2", "ωB97M-V": 6.11}, {"member": "MoHF3", "ωB97M-V": 5.77}, {"member": "MoHF4", "ωB97M-V": 6.43}, {"member": "MoHF5", "ωB97M-V": 7.04}]}]}